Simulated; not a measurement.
{"formula": "K2Sn2S5", "space_group": "C2/c", "property": "relaxed structure and ground state", "method": {"name": "vdW-DF3-opt2", "program": "VASP 6.6.1", "in_general": "The crystal is relaxed with density functional theory in VASP, a plane-wave PAW code, using vdW-DF3-opt2, a nonlocal van der Waals functional, with spin. DFT starts from a learned potential's guess (PET-MAD or PET-OMat) where that lies near the starting structure, and from the starting structure too where the guess goes far. A few collinear magnetic orders are tried wherever a moment survives, and the relaxation keeps the starting symmetry unless such an order lowers it. All this is at 0 K, for perfectly ordered crystals, without zero-point energy, spin–orbit coupling or a Hubbard U. VASP gives the energies, forces and stresses, and our own optimiser moves the atoms and the cell, with the stress corrected for the finite cutoff."}, "values": {"volume_Å3_per_atom": 26.15, "density_g_per_cm3": 3.36, "formation_energy_eV_per_atom": -0.826, "band_gap_eV": 1.38, "least_direct_gap_eV": 1.62, "magnetic_order": "none"}, "structure": {"cell": {"a": 11.07, "b": 7.689, "c": 11.623, "beta": 107.92}, "sites": [["K", "8f", 0.2231, 0.1644, 0.3178], ["Sn", "8f", 0.093, 0.3407, 0.9412], ["S", "4e", 0, 0.8297, 0.25], ["S", "8f", 0.0212, 0.3675, 0.1213], ["S", "8f", 0.1968, 0.0448, 0.0407]], "relaxed_in": "vdW-DF3-opt2", "starting_structure": "a calculated one from the Materials Project", "before_relaxation": {"space_group": "C2/c", "cell": {"a": 11.124, "b": 7.84, "c": 11.684, "beta": 108.38}, "sites": [["K", "8f", 0.2193, 0.165, 0.3168], ["Sn", "8f", 0.0939, 0.3439, 0.9422], ["S", "4e", 0, 0.8164, 0.25], ["S", "8f", 0.0191, 0.3687, 0.1175], ["S", "8f", 0.1964, 0.0512, 0.0379]]}}, "notes_on_the_results": {"notes": ["Relaxed K₂Sn₂S₅: space group C2/c, 18 atoms in the primitive cell, 26.15 Å³ per atom, 3.36 g/cm³", "Neighbours: K has 8 S at 3.08 to 3.62 Å [1 more S at 4.03 Å]. Sn has 5 S at 2.44 to 2.65 Å [SnS₅ trigonal bipyramid]. S1 has 2 Sn at 2.51 Å (117° apart) and 4 K (2 at 3.48 and 2 at 3.62 Å). S2 has 2 Sn at 2.47 and 2.57 Å (95° apart) and 3 K (1 at 3.08, 1 at 3.38 and 1 at 3.53 Å). S3 has 2 Sn at 2.44 and 2.65 Å (90° apart) and 3 K (1 at 3.14, 1 at 3.27 and 1 at 3.34 Å). The shortest Sn–Sn distance is 3.60 Å and K–Sn 3.83 Å.", "Formation energy: −0.826 eV per atom, from bcc K (space group Im-3m), white Sn (space group I4_1/amd; vdW-DF3-opt2 puts this form 13 meV per atom lower than grey Sn) and orthorhombic S₈ (space group Fddd).", "Magnetism: no moments survive from a start with parallel spins.", "Band gap (vdW-DF3-opt2): 1.38 eV, indirect, from the zone-boundary point k = (1, 0, 0) to Γ. The least direct gap is 1.62 eV, at Γ. Here k is in the reciprocal axes of the conventional cell."]}, "run_times": {"this_calculation": ["VASP, vdW-DF3-opt2 single point, 2 runs (18 atoms): 78 s (15 k-points, spin-polarised, light settings) and 1.8 min (48 k-points) on 32 vCPUs.", "The learned potential PET-OMat, finite-difference Hessian to precondition DFT's relaxation (18 atoms): 6 s on 4 vCPUs (AMD EPYC).", "VASP, vdW-DF3-opt2 relaxation (18 atoms, 15 k-points, 4 steps): 4.0 min on 32 vCPUs (Intel Xeon).", "VASP, vdW-DF3-opt2 single point with band energies (18 atoms, 24 k-points, bands at 72 k-points): 7.7 min on 32 vCPUs (AMD EPYC).", "Together these used 7.9 vCPU-hours."]}}